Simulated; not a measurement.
{"formula": "La2ScP3", "space_group": "P-3m1", "property": "band gap", "method": {"name": "HSE06, without phonons or spin–orbit coupling", "program": "dft", "known_error": "In our tests HSE06 closed several narrow gaps, of up to 0.3 eV, and an optical one of 0.75 eV. A zero can also be false where the real crystal has a lower symmetry."}, "structure": {"cell": {"a": 4.125, "c": 10.064}, "sites": [["La", "2d", "1/3", "2/3", 0.3202], ["Sc", "1a", 0, 0, 0], ["P", "1b", 0, 0, 0.5], ["P", "2d", "1/3", "2/3", 0.8583]], "relaxed_in": "r²SCAN", "starting_structure": "a calculated one from the Open Quantum Materials Database"}, "values": {"band_gap_eV": 0.0}, "ground_state": {"method": "r²SCAN", "program": "dft", "energy_above_hull_meV_per_atom": 64, "band_gap_eV": 0.0, "magnetic_order": "none"}, "notes_on_the_results": {"notes": ["The valence and conduction bands overlap, by at least 0.27 eV."]}, "run_times": {"this_property": ["HSE06 single point with band energies (6 atoms, 144 k-points, bands at 2 k-points): 15 s on 16 vCPUs (AMD EPYC)."]}}